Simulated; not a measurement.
{"material": "amorphous Si₇₃Al₂₇ oxynitride with 20% N", "nominal_atomic_percent": {"Al": 10.02, "N": 12.58, "O": 50.32, "Si": 27.08}, "how_its_cells_were_made": "The learned potential PET-MAD-S 1.6 cooled 6 melts of about 98 atoms (starting temperature 3900 to 4300 K) at 85 to 95 K/ps, with its pressure corrected to DFT's, to 45% of their starting temperature, and then to 300 K in a few ps. VASP, in r²SCAN+rVV10 without spin, then relaxed each glass's atoms and volume at 0 K. Springs kept the hot anions from pairing. So fast a quench leaves more disorder than a real glass has, and the composition may really crystallise or unmix.", "cell": "Number 4 of 6. One cell's values scatter about the glass's.", "atoms_in_the_cell": {"Al": 10, "N": 12, "O": 49, "Si": 26}, "structure": {"method": "A learned potential's quench, last relaxed in r²SCAN+rVV10 by our DFT code.", "cubic_cell_side_angstrom": 10.711, "positions_angstrom": {"Al": [[10.24, 1.91, 2.8], [8.66, 4.49, 2.76], [2.63, 9.71, 3.71], [3.32, 10.41, 0.81], [9.47, 0.18, 5.05], [6.22, 1.95, 7.76], [0.92, 6.04, 5.65], [7.35, 8.46, 5.76], [2.27, 9.0, 9.43], [0.68, 0.71, 10.58]], "N": [[1.33, 5.92, 1.4], [3.87, 1.39, 0.99], [1.45, 8.72, 2.64], [5.3, 1.23, 9.27], [7.96, 7.96, 10.26], [9.99, 0.52, 9.41], [7.91, 7.17, 4.7], [2.26, 7.2, 9.53], [1.28, 9.66, 8.02], [5.65, 3.68, 10.45], [2.92, 9.24, 5.5], [8.16, 2.32, 10.65]], "O": [[1.57, 2.04, 9.84], [8.18, 5.11, 10.62], [9.99, 9.9, 3.75], [10.37, 3.77, 2.83], [5.64, 9.16, 5.7], [2.13, 3.08, 4.81], [2.02, 6.09, 6.93], [7.18, 7.74, 7.43], [6.0, 6.35, 2.92], [7.39, 5.27, 6.49], [10.38, 6.76, 10.36], [4.02, 4.76, 3.82], [1.74, 10.02, 0.09], [8.59, 1.45, 2.59], [2.22, 3.52, 2.31], [9.98, 5.86, 5.92], [5.81, 1.09, 6.3], [4.27, 2.22, 3.49], [8.36, 4.38, 4.42], [6.14, 1.5, 1.44], [3.91, 10.15, 2.49], [5.57, 3.54, 7.7], [8.82, 6.18, 8.46], [6.35, 9.65, 8.71], [6.23, 5.79, 8.87], [8.66, 6.18, 2.33], [0.25, 0.61, 1.71], [9.82, 8.96, 1.27], [7.77, 10.2, 5.33], [4.55, 6.98, 5.03], [10.03, 3.16, 8.85], [10.13, 0.16, 6.59], [4.04, 7.61, 7.49], [3.79, 5.15, 8.72], [0.18, 3.53, 0.59], [7.93, 1.79, 7.97], [4.02, 9.54, 10.08], [10.54, 1.67, 4.56], [7.35, 3.78, 1.92], [1.97, 0.6, 3.82], [1.36, 6.29, 4.03], [3.85, 10.28, 7.7], [9.06, 9.17, 8.06], [7.4, 8.46, 2.26], [5.85, 0.33, 3.68], [3.47, 7.08, 2.66], [7.77, 10.45, 0.64], [1.3, 4.82, 9.5], [1.97, 1.02, 6.39]], "Si": [[1.48, 1.59, 4.97], [1.19, 6.21, 10.37], [4.19, 8.23, 5.98], [7.36, 6.1, 7.81], [3.01, 6.45, 8.16], [0.66, 3.36, 9.74], [7.78, 1.25, 1.21], [4.54, 6.27, 3.58], [5.09, 2.03, 0.02], [8.99, 1.9, 9.16], [6.17, 0.04, 5.2], [4.9, 10.36, 8.95], [8.23, 8.94, 0.96], [7.31, 3.81, 0.33], [7.5, 7.04, 3.05], [2.42, 10.23, 6.87], [4.77, 1.0, 2.52], [3.2, 3.41, 3.6], [1.82, 7.04, 2.66], [8.49, 5.65, 5.34], [8.85, 6.46, 10.05], [0.9, 4.3, 1.82], [0.06, 9.67, 2.37], [10.34, 10.25, 8.05], [7.68, 8.74, 8.76], [5.24, 4.48, 8.93]]}}, "density": {"method": "The volume that VASP's r²SCAN+rVV10 gave after the learned potential's quench.", "known_error": "It was 4% from the measured density (root mean square) in 45 oxide glasses and dense films.", "g_per_cm3": 2.64}, "thermal_conductivity": {"method": "Calculated by the harmonic theory of Allen and Feldman, in r²SCAN+rVV10 without spin, by our plane-wave PAW DFT code. That relaxed the cell's atoms again at its volume, to 0.003 eV/Å, and found its force constants by perturbation theory, at 500 eV and Γ. They were interpolated to 4×4×4 wavevectors, with the long-ranged forces of the Born charges. A mode's diffusivity sums its couplings to the others by the heat flux, and we gave that sum's delta function a Gaussian's standard deviation of 1.6 meV, which is four spacings of the lower half of the modes. The modes have Bose–Einstein statistics, and the structure is frozen at every temperature. Anharmonicity, the long free paths of sound waves, any electrons' heat and a film's interfaces are left out.", "known_error": "It usually reads low, and it failed its check on films. For about 55 bulk oxide glasses at room temperature, it gave a median 0.8 of the measured value, and 0.65 to 1.1 for eight in ten. About a quarter of those were measured as diffusivities, which we multiplied by our own heat capacities. For 19 oxide and nitride films the median was 0.8 too, but that range was 0.5 to 1.6, and it predicted the changes between one laboratory's films no better than assuming none. In–Zn and In–Ga–Zn oxides read 0.45 to 0.75, and no oxide of Hf or Zr could be checked. Other temperatures are nearly unchecked, and the cold values can be much lower still, as Si₃N₄'s was at 100 K.", "at_300_k_w_per_m_k": 1.08, "along_x_y_and_z_at_300_k_w_per_m_k": [1.09, 1.06, 1.09], "by_temperature_w_per_m_k": {"100 K": 0.464, "150 K": 0.694, "200 K": 0.862, "250 K": 0.985, "300 K": 1.08, "400 K": 1.21, "500 K": 1.28, "600 K": 1.33}}, "dielectric_response": {"method": "Perturbation theory in r²SCAN+rVV10 by our DFT code, on a shifted 2×2×2 mesh, with the ions' part from the harmonic modes at Γ. One soft mode can dominate that part in a cell.", "known_error": "These weren't themselves checked against measurements. In 356 oxide cells both constants were a median 2% above those of a method in VASP, whose static constant erred by about 25% against measured oxides. That one was 1.6 to 1.8 times too high for five of nine films with much La or Zr, and only 0.4 to 0.6 of the four highest measured constants, those of Nb₂O₅, SrTa₂O₆, LaLuO₃ and a bismuth borate.", "electronic_dielectric_constant": 2.66, "static_dielectric_constant": 5.56, "mean_born_charges_e": {"Al": 2.69, "N": -2.06, "O": -1.75, "Si": 3.22}}, "run_times": ["r²SCAN+rVV10 relaxation, perturbation theory with a field and Allen–Feldman sums in our DFT code (97 atoms): 350 s on 16 vCPUs (AMD EPYC)."]}